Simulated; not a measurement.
{"formula": "MgMnAu2", "space_group": "Fm-3m", "property": "magnetic ground state among collinear orders", "method": {"name": "r²SCAN", "program": "dft", "known_error": "On metals of V to Ni other than oxides and halides in our tests, it told rightly whether a magnet has a net moment or is an antiferromagnet in 82 of 96, made strong magnets' net moments 14% too large on average, and gave moments to 13 of 22 that have no magnetic order. Its competing phases and elements may have used any of our builds. Put on one zero, their energies agreed within 0.13 meV per atom in nine of ten, but about one magnetic run in fifty ended in another state."}, "notes": ["The moments are spins alone, and a site's is that within a sphere whose radius is about 0.4 of its atom's shortest bond.", "The values with spin–orbit coupling rest on a further run, with no atom moved and the spins started along c. All the others leave it out.", "Moments that are too large can reverse the polarisation's sign, as they do in iron.", "In our tests r²SCAN made most magnetic metals' net moments too large, a few by over half. A weak moment can be several times too large, and even a large one may not be real."], "caution": "Some of these results are doubtful; see the notes after them.", "structure": {"cell": {"a": 6.47}, "sites": [["Mg", "4a", 0, 0, 0], ["Mn", "4b", 0.5, 0.5, 0.5], ["Au", "8c", 0.25, 0.25, 0.25]], "relaxed_in": "r²SCAN", "starting_structure": "a calculated one from the Alexandria database"}, "values": {"magnetic_order": "ferromagnetic", "kind_of_order_is_decided_in_this_method": false, "net_moment_μB_per_formula_unit": 4.32, "magnetisation_T": 0.74, "site_moments_μB": {"Mn": 4.23, "Au": 0.04}, "spin_polarisation_at_fermi_level_percent": -26, "with_spin_orbit": {"sizes_of_spin_moments_μB": {"Mn": 4.22}, "net_spin_moment_μB_per_formula_unit": 4.31}, "without_it_on_the_same_k_points": {"sizes_of_spin_moments_μB": {"Mn": 4.22}, "net_spin_moment_μB_per_formula_unit": 4.3}, "list_of_orders": [{"order": "parallel spins", "energy_meV_per_magnetic_atom": 0}, {"order": "spins opposed in 1/3 of the Mn–Mn pairs at 4.57 Å and 1/3 at 6.47 Å", "energy_meV_per_magnetic_atom": 8.0}, {"order": "spins opposed in 2/3 of the Mn–Mn pairs at 4.57 Å and none at 6.47 Å", "energy_meV_per_magnetic_atom": 23}, {"order": "spins opposed in half of the Mn–Mn pairs at 4.57 Å and all at 6.47 Å", "energy_meV_per_magnetic_atom": 46}]}, "ground_state": {"method": "r²SCAN", "program": "dft", "energy_above_hull_meV_per_atom": 23}, "notes_on_the_results": {"notes": ["By their coarse meshes of k-points, the list's energies can be several meV off.", "The polarisation is averaged over about 0.1 eV, and is negative since it favours the minority spin.", "The magnetic order is undecided, since the lowest states are too close to rank with confidence. One of them has opposed spins and no net moment, and the values are for another.", "This is the lowest state found from five collinear starts. The list's distances and energies, per Mn, are from rougher runs with fewer k-points, on the structure relaxed from parallel spins. With the two compared states relaxed and with the full k-points, the best other state lies 0.9 meV per Mn higher. The best other state turns over less often than the simplest orders do, as with two layers up and two down, or unevenly, as with one spin in four. Against parallel spins, the lowest of the simplest lies at +13.7 meV per Mn with the full k-points. The list leaves out further states, from +48 up."]}}